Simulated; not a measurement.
{"material": "Pnma NiGe(001) on P6₃/mmc Hf(0001)", "family": "joints between two conductors", "design": {"substrate": "Hf", "film": "NiGe", "fit": 1}, "method": "One abrupt interface between two stoichiometric slabs in vacuum, at 0 K, with the film strained to the substrate. Indices are on the axes of each space group's standard setting. Each crystal was relaxed beforehand in r²SCAN+rVV10 in VASP. The learned potential PET-MAD ranked its faces and endings, and with D3 chose the arrangement, and but for magnetic metals and some other magnets set the film's thinning and inner displacements and each slab's far face, which DFT holds as they are. r²SCAN+rVV10 in our DFT code (PAW, 480 eV, dipole correction) relaxed up to 6 Å on each side of the interface, and the same atoms of each slab alone, for up to three pairs of endings. The values are those of the pair with the highest work of separation less the cost of its two cuts, which is the potential's less what the bare slabs gain in DFT.", "check_against_measurements": {"summary": "The works were compared with published values for 30 pairs. The 6 pairs of solid elements, whose values rest on estimated surface energies, were 0.27 J/m² off (root mean square), but the 24 of a metal on a carbide, nitride or boride, mostly measured as liquid drops and then raised by 28% (the median by which the solid metals' calculated surface energies exceed their liquids' measured surface tensions), were 1.3 J/m² too high on average, and their differences hardly beat predicting none (1.15 against 1.26 J/m²). The work functions of 41 faces, nearly all of elements, were 0.31 eV off, and 0.11 eV too low on average. Works between other compounds, and the distance, are unchecked. About a fifth of the library was added after this comparison: most of its magnets, ordered alloys and semimetals, every crystal of over 24 atoms, and those with Pr, Nd or a noble gas.", "properties": {"work of separation": {"bar": "missed, with an error in a change of 1.18 J/m², against a bar of 0.45 and 1.44 for predicting no change", "least_change_taken_as_resolved": "1.45 J/m²"}, "contact potential": {"bar": "missed, with an error in a change of 0.41 eV, against a bar of 0.30 and 0.82 for predicting no change", "least_change_taken_as_resolved": "0.45 eV"}}}, "warnings": ["Nothing tests how far the two crystals would react in time, or whether this interface could be grown. Other faces, endings or oxygen contents can give very different values."], "caution": "Some of these results are doubtful; see the notes after them.", "substrate": {"formula": "Hf", "space_group": "P6_3/mmc", "lattice_lengths_A": [3.183, 3.183, 5.022], "face": "(0001)", "cells_in_the_ending": 1, "outer_planes_before_relaxing": "Hf, Hf at 2.5 Å", "bare_work_function_eV": 4.62}, "film": {"formula": "NiGe", "space_group": "Pnma", "lattice_lengths_A": [5.315, 3.426, 5.777], "face": "(001)", "cells_in_the_ending": 1, "outer_planes_before_relaxing": "Ge, Ni at 0.6 Å, Ni at 1.3 Å, Ge at 1.9 Å", "on_the_relaxed_bare_face": "each element's outermost atom lies at a depth of 0.0 Å for Ge and 0.8 Å for Ni", "note": "The lattice lengths are the unstrained crystal's, and the bare levels the strained film's.", "bare_work_function_eV": 4.65}, "fit": "5 cells of NiGe(001) on 10 of Hf(0001), with [1-20] along [5-4-10], in 87.7 Å² and 130 atoms; the film is strained by −0.7% and −3.0% in the plane and +2.5% along its normal", "values": {"work_of_separation_J_per_m2": 4.1, "shortest_distance_across_A": 2.6, "contact_potential_eV": 0.03}, "standard_errors": {}, "definitions": {"work_of_separation_J_per_m2": "The energy to part the interface into two relaxed slabs, with the film still strained.", "shortest_distance_across_A": "The shortest distance between an atom of the substrate and one of the film.", "contact_potential_eV": "The film's work function less the substrate's, on the bare faces that join."}, "search": ["the learned potential PET-MAD, with D3's dispersion, relaxed 32 placings, and has a work of separation of 4.15 J/m² for this one", "Hf ends, before relaxing and in one cell of its face, in Hf, Hf at 2.5 Å", "NiGe ends, before relaxing and in one cell of its face, in Ge, Ni at 0.6 Å, Ni at 1.3 Å, Ge at 1.9 Å"], "other_endings": [], "bonding": "shortest distance across 2.60 Å (Ge–Hf, the film's atom first); contacts within 1.17 times their covalent radii and 0.7 Å of both atoms' shortest: Ge–Hf 28.5 per nm² at 2.60–3.30 Å, Ni–Hf 30.8 per nm² at 2.60–3.41 Å", "structure": {"cell_A": [[-1.591, 8.269, 0.0], [-9.548, -5.513, 0.0], [0.0, 0.0, 35.84]], "symbols": "Hf Hf Hf Hf Hf Hf Hf Hf Hf Hf Hf Hf Hf Hf Hf Hf Hf Hf Hf Hf Hf Hf Hf Hf Hf Hf Hf Hf Hf Hf Hf Hf Hf Hf Hf Hf Hf Hf Hf Hf Hf Hf Hf Hf Hf Hf Hf Hf Hf Hf Ge Ni Ni Ge Ge Ni Ni Ge Ge Ni Ni Ge Ge Ni Ni Ge Ge Ni Ni Ge Ge Ni Ni Ge Ge Ni Ni Ge Ge Ni Ni Ge Ge Ni Ni Ge Ge Ni Ni Ge Ge Ni Ni Ge Ge Ni Ni Ge Ge Ni Ni Ge Ge Ni Ni Ge Ge Ni Ni Ge Ge Ni Ni Ge Ge Ni Ni Ge Ge Ni Ni Ge Ge Ni Ni Ge Ge Ni Ni Ge", "substrate_atoms": 50, "positions_from_the_learned_potential_A": [[-6.37, -1.84, 6.68], [-7.96, -0.92, 9.1], [-6.37, -1.84, 11.66], [-7.86, -1.21, 14.12], [-5.21, -2.19, 16.45], [-7.96, 0.92, 6.68], [-9.55, 1.84, 9.1], [-7.96, 0.92, 11.66], [-9.46, 1.61, 13.99], [-7.81, 0.28, 16.46], [-3.19, -1.84, 6.68], [-4.77, -0.92, 9.1], [-3.18, -1.84, 11.66], [-4.68, -0.64, 14.15], [-3.82, 6.9, 17.47], [-4.78, 0.92, 6.68], [-6.37, 1.84, 9.1], [-4.77, 0.92, 11.66], [-6.25, 1.98, 14.46], [-4.73, 0.89, 17.21], [-6.37, 3.67, 6.68], [-7.96, 4.59, 9.1], [-6.37, 3.68, 11.66], [-8.15, 4.33, 14.49], [-7.31, 3.14, 17.36], [-1.59, 0.92, 6.68], [-3.18, 1.84, 9.1], [-1.59, 0.92, 11.66], [-3.29, 2.0, 14.04], [-1.75, 1.6, 16.43], [-3.19, 3.67, 6.68], [-4.77, 4.59, 9.1], [-3.18, 3.68, 11.66], [-5.02, 4.82, 13.99], [-4.1, 3.86, 16.43], [-7.96, -4.59, 6.68], [-9.55, -3.68, 9.1], [-7.96, -4.59, 11.66], [-9.51, -3.81, 14.15], [-10.48, 2.38, 16.49], [-9.55, -1.84, 6.68], [-1.59, 4.59, 9.1], [-9.55, -1.84, 11.66], [-1.56, 4.5, 14.4], [-8.24, -2.87, 17.08], [-1.59, 6.43, 6.68], [-3.18, 7.35, 9.1], [-1.59, 6.43, 11.66], [-3.14, 7.31, 14.41], [-1.22, 4.79, 17.51], [-3.7, -0.46, 29.16], [-1.44, -0.46, 28.54], [-4.75, 5.92, 27.97], [-5.47, -2.39, 27.36], [-2.07, -1.15, 26.32], [-4.4, -1.2, 25.66], [-6.14, -3.12, 25.04], [-5.4, 5.21, 24.34], [-3.72, -0.47, 23.4], [-1.4, -0.42, 22.69], [-4.74, 5.9, 22.12], [-5.44, -2.36, 21.32], [-2.11, -1.19, 20.46], [-4.37, -1.2, 19.53], [-6.18, -3.11, 19.12], [-5.49, 5.0, 18.48], [-8.8, 3.95, 29.16], [-6.53, 3.95, 28.54], [-8.25, 2.06, 27.97], [-10.56, 2.02, 27.36], [-7.16, 3.26, 26.32], [-9.49, 3.21, 25.66], [-1.68, 6.8, 25.04], [-8.9, 1.35, 24.34], [-8.81, 3.96, 23.39], [-6.49, 4.01, 22.66], [-8.23, 2.08, 22.08], [-10.54, 2.06, 21.37], [-7.15, 3.27, 20.4], [-9.45, 3.27, 19.64], [-1.76, 6.84, 19.17], [-9.06, 1.29, 18.52], [-2.75, 5.61, 29.16], [-10.03, 0.09, 28.54], [-2.2, 3.72, 27.97], [-4.51, 3.67, 27.36], [-1.12, 4.92, 26.32], [-3.44, 4.86, 25.66], [-5.18, 2.94, 25.04], [-2.85, 3.0, 24.34], [-2.75, 5.59, 23.4], [-9.97, 0.15, 22.67], [-2.19, 3.72, 22.08], [-4.49, 3.67, 21.34], [-1.1, 4.97, 20.45], [-3.38, 4.87, 19.61], [-5.18, 2.84, 19.13], [-2.94, 2.84, 18.52], [-6.25, 1.75, 29.16], [-3.98, 1.75, 28.54], [-5.7, -0.14, 27.97], [-8.01, -0.19, 27.36], [-4.62, 1.06, 26.32], [-6.94, 1.0, 25.66], [-8.68, -0.91, 25.04], [-6.36, -0.86, 24.34], [-6.27, 1.75, 23.39], [-3.95, 1.79, 22.68], [-5.7, -0.14, 22.11], [-7.98, -0.15, 21.33], [-4.65, 0.98, 20.4], [-6.94, 1.06, 19.57], [-8.68, -0.94, 19.11], [-6.46, -0.93, 18.42], [-9.75, -2.11, 29.16], [-7.48, -2.11, 28.54], [-9.2, -4.0, 27.97], [-1.97, 1.47, 27.36], [-8.12, -2.8, 26.32], [-0.89, 2.66, 25.66], [-2.63, 0.74, 25.04], [-0.31, 0.8, 24.34], [-9.76, -2.11, 23.39], [-7.43, -2.05, 22.66], [-9.2, -3.97, 22.08], [-1.97, 1.47, 21.37], [-8.13, -2.79, 20.4], [-0.9, 2.74, 19.7], [-2.66, 0.66, 19.14], [-0.38, 0.81, 18.57]], "relaxed_positions_A": [[-6.37, -1.84, 6.68], [-7.96, -0.92, 9.1], [-6.37, -1.84, 11.66], [-7.87, -1.21, 14.14], [-5.25, -2.18, 16.45], [-7.96, 0.92, 6.68], [-9.55, 1.84, 9.1], [-7.96, 0.92, 11.66], [-9.47, 1.63, 13.97], [-7.77, 0.31, 16.47], [-3.19, -1.84, 6.68], [-4.77, -0.92, 9.1], [-3.18, -1.84, 11.66], [-4.65, -0.7, 14.11], [-3.83, 6.92, 17.5], [-4.78, 0.92, 6.68], [-6.37, 1.84, 9.1], [-4.77, 0.92, 11.66], [-6.28, 1.93, 14.38], [-4.75, 0.91, 17.17], [-6.37, 3.67, 6.68], [-7.96, 4.59, 9.1], [-6.37, 3.68, 11.66], [-8.14, 4.33, 14.46], [-7.33, 3.14, 17.36], [-1.59, 0.92, 6.68], [-3.18, 1.84, 9.1], [-1.59, 0.92, 11.66], [-3.34, 1.99, 14.05], [-1.77, 1.58, 16.42], [-3.19, 3.67, 6.68], [-4.77, 4.59, 9.1], [-3.18, 3.68, 11.66], [-5.03, 4.78, 13.96], [-4.11, 3.87, 16.38], [-7.96, -4.59, 6.68], [-9.55, -3.68, 9.1], [-7.96, -4.59, 11.66], [-9.5, -3.84, 14.13], [-10.53, 2.38, 16.48], [-9.55, -1.84, 6.68], [-1.59, 4.59, 9.1], [-9.55, -1.84, 11.66], [-1.57, 4.48, 14.29], [-8.22, -2.91, 17.07], [-1.59, 6.43, 6.68], [-3.18, 7.35, 9.1], [-1.59, 6.43, 11.66], [-3.14, 7.25, 14.42], [-1.2, 4.78, 17.46], [-3.7, -0.45, 29.15], [-1.44, -0.45, 28.53], [-4.75, 5.93, 27.96], [-5.47, -2.38, 27.35], [-2.07, -1.13, 26.31], [-4.4, -1.19, 25.65], [-6.14, -3.11, 25.04], [-5.4, 5.22, 24.33], [-3.73, -0.46, 23.38], [-1.41, -0.38, 22.67], [-4.74, 5.91, 22.09], [-5.44, -2.34, 21.29], [-2.11, -1.15, 20.44], [-4.35, -1.21, 19.47], [-6.17, -3.12, 19.1], [-5.5, 4.98, 18.45], [-8.8, 3.96, 29.15], [-6.53, 3.96, 28.53], [-8.25, 2.07, 27.96], [-10.56, 2.03, 27.35], [-7.17, 3.28, 26.31], [-9.49, 3.22, 25.65], [-1.68, 6.81, 25.04], [-8.9, 1.36, 24.33], [-8.82, 3.98, 23.37], [-6.5, 4.03, 22.63], [-8.25, 2.11, 22.06], [-10.56, 2.07, 21.34], [-7.16, 3.27, 20.37], [-9.47, 3.28, 19.61], [-1.76, 6.8, 19.15], [-9.08, 1.3, 18.48], [-2.75, 5.62, 29.15], [-10.03, 0.1, 28.53], [-2.2, 3.73, 27.96], [-4.51, 3.68, 27.35], [-1.12, 4.93, 26.31], [-3.44, 4.87, 25.65], [-5.18, 2.96, 25.04], [-2.86, 3.01, 24.33], [-2.76, 5.61, 23.38], [-9.98, 0.17, 22.66], [-2.21, 3.74, 22.06], [-4.51, 3.67, 21.3], [-1.11, 4.96, 20.43], [-3.4, 4.9, 19.59], [-5.18, 2.82, 19.09], [-2.93, 2.88, 18.49], [-6.25, 1.76, 29.15], [-3.98, 1.76, 28.53], [-5.7, -0.13, 27.96], [-8.01, -0.18, 27.35], [-4.62, 1.07, 26.31], [-6.94, 1.01, 25.65], [-8.68, -0.9, 25.04], [-6.36, -0.85, 24.33], [-6.29, 1.77, 23.38], [-3.97, 1.81, 22.67], [-5.71, -0.13, 22.11], [-8.0, -0.14, 21.3], [-4.69, 0.97, 20.38], [-6.96, 1.07, 19.53], [-8.72, -0.92, 19.07], [-6.48, -0.94, 18.44], [-9.75, -2.1, 29.15], [-7.48, -2.1, 28.53], [-9.2, -3.99, 27.96], [-1.97, 1.48, 27.35], [-8.12, -2.79, 26.31], [-0.89, 2.67, 25.65], [-2.63, 0.75, 25.04], [-0.31, 0.81, 24.33], [-9.77, -2.1, 23.37], [-7.44, -2.02, 22.64], [-9.2, -3.95, 22.04], [-2.0, 1.49, 21.34], [-8.11, -2.76, 20.36], [-0.88, 2.74, 19.68], [-2.73, 0.69, 19.11], [-0.43, 0.77, 18.58]], "largest_force_eV_per_A": 0.052}, "notes_on_the_results": {"warnings": ["The joined cell has rearranged, moving an atom of Hf in Hf by 1.9 Å, and another search could end elsewhere.", "In the joined cell, through much of the slab of Hf, some distances between neighbours have changed by about 0.3 Å beyond any strain, so it may no longer have the structure that is named."]}, "run_times": ["structure search with the learned potential PET-MAD and D3 (130 atoms): 241 s on 16 vCPUs (AMD EPYC).", "r²SCAN+rVV10 relaxation of a slab in our DFT code, 2 runs (80 to 130 atoms): 89 to 1,023 s each on 16 vCPUs (AMD EPYC, Intel Xeon).", "r²SCAN+rVV10 single point of a slab in our DFT code, 3 runs (50 to 130 atoms): 94 to 482 s each on 16 vCPUs (AMD EPYC).", "r²SCAN+rVV10 relaxation of a slab in our DFT code (50 atoms): 234 s on 16 vCPUs (AMD EPYC)."]}